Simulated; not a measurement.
{"step": "AlCl* → Al* + Cl*", "face": "Rh(100)", "about": "Part of a network of reactions for the thermal atomic layer deposition of Rh on itself. The slab was cut from the crystal at rev-vdW-DF2's lattice (a = 3.811 Å), and is 7.6 Å thick, with its lowest 60% of atoms held. In rev-vdW-DF2 its surface energy is 14% above that of the lowest face that was tried, (111). In rev-vdW-DF2's tests of this slab with Cl, CO and an adatom, a finer k-mesh than the energies' moved an energy of adsorption by up to 0.01 eV (0.6%), a wider cell (where the site was the same) by 0.007 eV (0.4%), and more held layers by 0.02 eV (1.1%), where the percentages are of those energies' mean size.", "method": "Plane-wave PAW DFT in our DFT code. rev-vdW-DF2 made the structures and vibrations, from starts that learned potentials proposed, and r²SCAN+rVV10, optB88-vdW and RPBE are single points on those structures. optB88-vdW is close kin to rev-vdW-DF2, so their agreement shows little, and RPBE has no dispersion, so it binds large fragments too weakly. A star marks what is adsorbed. Each fragment is alone in its cell on a clean face, where a film that grows is crowded and rough. Energies are electronic, with no zero-point energy unless they say so. The slab is Rh80, with its lowest 48 atoms held, in a cell of 1.16 nm² by 25 Å, with a dipole correction. Its k-mesh is 2×2 shifted for structures and 3×3 for energies, which are extrapolated from a Gaussian smearing of 0.2 eV. Each energy had a search for lower electronic states. rev-vdW-DF2's also tested for a magnet, and the other methods have spin only where it found one. Wavenumbers are with the slab held still, so by the reduced mass the stretch of a bond to one of its atoms is too low, by up to about half where that atom is much the lighter. Reactants and products are each at their lowest found, and apart, from runs that aren't among those timed here. Free molecules and solids were relaxed in rev-vdW-DF2 too, in cells and meshes of their own, and each method has one cutoff for them and the slab. Atoms count as bonded within 1.22 times the sum of their covalent radii plus 0.1 Å, and hollows of different stacking aren't told apart.", "search": "The learned potential PET-MAD began 18 scans and 40 guesses with the bonds half made, and refined the lowest, which it also tried at 24 other places. Another learned potential climbed from 32 copies of the lowest tops. DFT tried 2 of the lowest paths, and a lower one may exist. Moves between sites and conformers are taken to be faster than the step. One calculator jumped between all these structures, which is the likely cause of any warning on its trajectory's energy.", "known_errors": ["Against 15 barriers of small molecules on Ru, Rh, Ir and NiAl, derived from measurements (three are those of functionals that match molecular beams, one of them RPBE), the mean absolute error was 0.41 eV (46% of the mean size) in rev-vdW-DF2, 0.50 (55%) in r²SCAN+rVV10, 0.35 (39%) in optB88-vdW and 0.16 (18%) in RPBE. On average rev-vdW-DF2 put the 7 from the gas 0.56 eV (77%) too low, the 5 splittings on the surface 0.29 eV (31%) too low and the 3 recombinations 0.28 eV (22%) too high. In rev-vdW-DF2, 29 differences between them of over 0.2 eV (0.87 on average) were 58% off, and 86% had the right sign. So rev-vdW-DF2 missed our pass mark (0.2 eV and 25%, with differences under 50% off and 85% right in sign). RPBE met it. Trends between faces are barely tested. No measured case had a halogen, a precursor or a large ligand, or was on Mo or a silicide.", "In all 26 whole reactions that were checked against tabulated enthalpies (of metal halides, carbonyls and RuO₄), all four methods put the way from the gaseous precursor to the film too far uphill, by a mean 1.6 to 1.9 eV a molecule (47% to 57% of the mean size). Their spread doesn't show this error, and how it's shared among the steps is unknown.", "A random 162 steps were searched again on PET-MAD alone, about three times as hard and from another seed. In rev-vdW-DF2 its top was over 0.1 eV lower (about 14% of a typical barrier) in 24, and that much higher in 11. Only 10 of the lower ones were converged saddles that lead to the products, and those were at most 0.5 eV lower.", "As a test of the program alone, VASP made r²SCAN+rVV10 single points on the same structures for 1099 steps of smaller fragments without spin. Its barriers differed from our DFT code's by a mean 0.004 eV (0.6% of their mean size), and by at most 0.03."], "outcome": "The top is a saddle that was converged on DFT's forces, with a negative curvature along its mode. DFT relaxations from its two sides gave the structures before and after it. Those could stop at 0.05 eV/Å, so either may be a shelf and no true minimum.", "top_above_the_reactants_eV": {"rev-vdW-DF2": 0.7, "r²SCAN+rVV10": 0.74, "optB88-vdW": 0.74, "RPBE": 1.04, "range": "0.34 eV, 42% of their mean size (0.04 eV without RPBE)"}, "top_above_the_free_molecule_eV": {"rev-vdW-DF2": -3.08, "r²SCAN+rVV10": -3.64, "optB88-vdW": -2.99, "RPBE": -2.27, "range": "1.37 eV, 46% of their mean size (0.65 eV without RPBE)", "signs": "agree"}, "reaction_energy_eV": {"rev-vdW-DF2": 0.07, "r²SCAN+rVV10": -0.02, "optB88-vdW": 0.15, "RPBE": 0.59, "range": "0.61 eV, 294% of their mean size (0.17 eV without RPBE)", "signs": "too near zero to tell"}, "rates": {"about": "By transition-state theory, at kT/h over the highest in free energy of the top and the two sides, with no tunnelling, diffusion or count of equivalent paths. Where two fragments meet, a constant is per site, and is to be multiplied by both coverages. The adsorbate's atoms vibrate harmonically on a rigid slab, with imaginary modes and those under 50 cm⁻¹ raised to that, which understates the entropy of what is loosely bound.", "°C": [200, 300, 400], "forward": {"rev-vdW-DF2_zero_point_change_to_the_top_eV": -0.01, "rev-vdW-DF2_prefactor_over_the_top_at_300_°C_per_s": "1.2e+12", "log10_rate_constant_per_s": {"rev-vdW-DF2": [4.7, 6.0, 6.9], "r²SCAN+rVV10": [4.3, 5.7, 6.6], "optB88-vdW": [4.4, 5.7, 6.7], "RPBE": [1.2, 3.1, 4.5], "range": [3.5, 2.9, 2.4], "range_without_RPBE": [0.4, 0.3, 0.3]}}, "backward": {"rev-vdW-DF2_zero_point_change_to_the_top_eV": -0.01, "rev-vdW-DF2_prefactor_over_the_top_at_300_°C_per_s": "6.0e+12", "log10_rate_constant_per_s": {"rev-vdW-DF2": [6.1, 7.3, 8.1], "r²SCAN+rVV10": [4.8, 6.2, 7.2], "optB88-vdW": [6.7, 7.7, 8.5], "RPBE": [8.1, 8.9, 9.5], "range": [3.3, 2.7, 2.3], "range_without_RPBE": [1.9, 1.5, 1.3]}}, "from_the_gas": {"about": "Of an ideal gas that is trapped at every collision, and then either leaves or takes this step, on 15 sites a nm².", "collisions_per_site_and_s_at_10_Pa": [10000.0, 9300.0, 8600.0], "log10_chance_per_collision": {"rev-vdW-DF2": [0.0, 0.0, 0.0], "r²SCAN+rVV10": [0.0, 0.0, 0.0], "optB88-vdW": [0.0, 0.0, 0.0], "RPBE": [0.0, 0.0, 0.0], "range": [0.0, 0.0, 0.0], "range_without_RPBE": [0.0, 0.0, 0.0]}}}, "in_rev-vdW-DF2": {"apart": {"AlCl*": "Al to 4 Rh", "Al*": "Al to 4 Rh", "Cl*": "Cl to 4 Rh"}, "along_the_path": {"before": {"eV_against_the_top_on_the_structures_mesh": -0.67, "parting_Al1–Cl2_Å": 2.11, "bonded": "Al to 4 Rh"}, "top": {"eV_against_the_top_on_the_structures_mesh": 0.0, "parting_Al1–Cl2_Å": 2.67, "bonded": "Al to 4 Rh; Cl to 1 Rh"}, "after": {"eV_against_the_top_on_the_structures_mesh": -0.59, "parting_Al1–Cl2_Å": 3.98, "bonded": "Al to 4 Rh; Cl to 4 Rh"}}, "at_the_top": {"bonds_to_the_slab_Å": {"Al1–Rh(s)": [2.47, 2.47, 2.48, 2.5], "Cl2–Rh(s)": [2.4]}, "own_bonds_Å": {"Al1–Cl2": 2.67}, "bader_charge_e": 0.92, "bader_charges_e": {"Al1": 1.46, "Cl2": -0.54}, "work_function_eV": {"clean": 5.37, "with_it": 5.2}, "d_band_centre_of_the_bonded_atoms_when_clean_eV": -1.69, "largest_move_of_a_slab_atom_Å": 0.08, "wavenumbers_cm-1": "120i 55 196 214 247 265", "structure_Å": "Al1 0.00 0.00 1.58; Cl2 -2.25 1.27 2.26; Rh(s) -1.35 -1.36 0.01; Rh(s) -1.33 1.43 0.05; Rh(s) 1.40 -1.36 0.05; Rh(s) 1.40 1.40 0.05"}}, "notes": ["No barrier was sought between the gas and its adsorbed state."], "run_times": ["a search for a fragment's poses with the learned potential PET-MAD (82 atoms): 132 s on 16 vCPUs (AMD EPYC).", "a search for a step's saddles with the learned potential PET-MAD (82 atoms): 676 s on 16 vCPUs (Intel Xeon).", "rev-vdW-DF2 search for a saddle and its ends in our DFT code, with the learned potential PET-MAD choosing the steps (82 atoms): 1,010 s on 16 vCPUs (AMD EPYC).", "rev-vdW-DF2 relaxation of a slab in our DFT code (80 atoms): 67 s on 16 vCPUs (Intel Xeon).", "rev-vdW-DF2 single point on a slab in our DFT code, with a search for lower electronic states, 3 runs (80 to 82 atoms): 36 to 987 s each on 16 vCPUs (AMD EPYC, Intel Xeon).", "r²SCAN+rVV10 single point on a slab in our DFT code, with a search for lower electronic states, 2 runs (80 to 82 atoms): 157 to 543 s each on 16 vCPUs (AMD EPYC, Intel Xeon).", "optB88-vdW single point on a slab in our DFT code, with a search for lower electronic states, 2 runs (80 to 82 atoms): 109 to 129 s each on 16 vCPUs (Intel Xeon).", "RPBE single point on a slab in our DFT code, with a search for lower electronic states, 2 runs (80 to 82 atoms): 65 to 153 s each on 16 vCPUs (AMD EPYC, Intel Xeon).", "searches for saddles and their ends with a learned potential, and not DFT (82 atoms): 13 s on one shared H100.", "rev-vdW-DF2 force constants of an adsorbate by finite differences in our DFT code (82 atoms): 230 s on 16 vCPUs (AMD EPYC)."]}